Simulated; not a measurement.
{"formula": "K2SrNb6Cl18", "space_group": "R-3", "property": "effective masses", "method": {"name": "r²SCAN without spin–orbit coupling or phonons, as the bare bands' conductivity masses, averaged over each edge's carriers at 300 K", "program": "The DFT code and BoltzTraP2 26.3.1"}, "notes": ["A carrier's mass is the harmonic mean over directions.", "The distance to the next band is the least at one k-point, among the states within 0.1 eV of the edge.", "A density-of-states mass gives the effective density of states at 300 K, and can lie under the conductivity mass where a band isn't parabolic.", "Coordinates of k are in the reciprocal axes of the conventional cell.", "The remaining notes are on the crystal's structure and ground state.", "The gap of a halide in r²SCAN is typically 25 to 35% too narrow, by our tests."], "caution": "Some of these results are doubtful; see the notes after them.", "structure": {"cell": {"a": 9.397, "c": 26.126}, "sites": [["K", "6c", 0, 0, 0.2777], ["Sr", "3a", 0, 0, 0], ["Nb", "18f", 0.029, 0.1924, 0.5455], ["Cl", "18f", 0.0341, 0.2255, 0.3917], ["Cl", "18f", 0.0425, 0.2758, 0.937], ["Cl", "18f", 0.0727, 0.248, 0.1667]], "relaxed_in": "r²SCAN", "starting_structure": "a measured one from the Crystallography Open Database"}, "values": {"electron_mass_mₑ": 22, "electron_masses_by_direction_mₑ": {"in the ab plane": 24, "along c": 20}, "electron_density_of_states_mass_mₑ": 17, "effective_density_of_conduction_states_at_300_K_per_cm3": 1.8e+21, "conduction_bottom_at": "near k = (0.19, −0.11, 0.95)", "distance_to_the_next_conduction_band_eV": 0.0, "hole_mass_mₑ": 14, "hole_masses_by_direction_mₑ": {"in the ab plane": 20, "along c": 8.9}, "hole_density_of_states_mass_mₑ": 6.2, "effective_density_of_valence_states_at_300_K_per_cm3": 3.9e+20, "valence_top_at": "zone-boundary point k = (0, 0, 1.5)", "distance_to_the_next_valence_band_eV": 0.9}, "ground_state": {"method": "r²SCAN", "program": "dft", "energy_above_hull_meV_per_atom": 0, "magnetic_order": "none"}, "notes_on_the_results": {"notes": ["The conduction band comes within 0.02 eV of its bottom at the zone-boundary point k = (0, 0, 1.5) too."], "on_the_method": {"known_error": "We have no test on bands as narrow as its electrons' and holes', whose masses depend strongly on the functional, and whose real carriers often hop as small polarons."}}, "run_times": {"this_property": ["r²SCAN single point with band energies, 4 runs (27 atoms, 16 k-points): from 11 s (bands at 18 k-points) to 1.8 min (bands at 320 k-points) on 16 vCPUs (AMD EPYC), summing to 4.0 min.", "r²SCAN single point with band energies, 2 runs (27 atoms, 16 k-points): 12 s (bands at 3 k-points) and 13 s (bands at 1 k-point) on 4 vCPUs (AMD EPYC).", "BoltzTraP2, band interpolation and Boltzmann transport (27 atoms, 9 bands, 78 irreducible k-points): 3 s on 4 vCPUs (Intel Xeon).", "Together these used 66 vCPU-minutes."]}}